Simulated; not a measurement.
{"formula": "La2Rh3AuAs4", "space_group": "P-4m2", "property": "electric field gradients and quadrupole couplings", "method": {"name": "r²SCAN", "program": "dft", "known_error": "These runs use's own PAW data, which differ from the ground state's."}, "notes": ["The gradients are for atoms at rest. Vzz is the tensor's principal value of largest size. A coupling is the size of eQVzz/h, for the isotope's tabulated quadrupole moment Q (Stone, IAEA, INDC(NDS)-0833, 2021). A site's number counts its element's sites in the structure's order.", "Spin–orbit coupling is left out, which can move the gradients at and beside Au. In our tests it moved some heavy elements' by next to nothing, and Bi's in Bi₂Se₃ by over half."], "values": {"sites": {"La": {"Vzz_1e21_V_per_m2": 1.24, "asymmetry": 0.21, "isotope": "139La", "quadrupole_coupling_size_MHz": 6.16, "highest_NQR_line_MHz": 1.31}, "Rh1": {"Vzz_1e21_V_per_m2": -1.61, "asymmetry": 0.0}, "Rh2": {"Vzz_1e21_V_per_m2": -3.63, "asymmetry": 0.25}, "Au": {"Vzz_1e21_V_per_m2": -2.91, "asymmetry": 0.0, "Vzz_axis": "along c", "isotope": "197Au", "quadrupole_coupling_size_MHz": 38.5, "highest_NQR_line_MHz": 19.3}, "As1": {"Vzz_1e21_V_per_m2": -7.6, "asymmetry": 0.0, "isotope": "75As", "quadrupole_coupling_size_MHz": 57.1, "highest_NQR_line_MHz": 28.6}, "As2": {"Vzz_1e21_V_per_m2": -8.41, "asymmetry": 0.0, "isotope": "75As", "quadrupole_coupling_size_MHz": 63.2, "highest_NQR_line_MHz": 31.6}, "As3": {"Vzz_1e21_V_per_m2": -4.99, "asymmetry": 0.79, "isotope": "75As", "quadrupole_coupling_size_MHz": 37.5, "highest_NQR_line_MHz": 20.6}}}, "structure": {"cell": {"a": 4.405, "c": 9.925}, "sites": [["La", "2g", 0, 0.5, 0.256], ["Rh", "1a", 0, 0, 0], ["Rh", "2g", 0, 0.5, 0.6114], ["Au", "1b", 0.5, 0.5, 0], ["As", "1c", 0.5, 0.5, 0.5], ["As", "1d", 0, 0, 0.5], ["As", "2g", 0, 0.5, 0.8575]], "relaxed_in": "r²SCAN", "starting_structure": "a calculated one from the Alexandria database"}, "ground_state": {"method": "r²SCAN", "program": "dft", "energy_above_hull_meV_per_atom": 50, "magnetic_order": "none"}, "notes_on_the_results": {"notes": ["By Löwdin's projections in the DFT code, Au's d orbitals hold 9.59 electrons, and dxy + dx²−y² − (dxz + dyz)/2 − dz² is +0.03, with z along the axis of Vzz. These counts move charge from anions to cations, so they compare only between sites with like neighbours, and to about 0.03 electron. A positive imbalance makes Vzz more positive, but uneven p orbitals, which aren't counted, often outweigh it.", "The gradient at Au is less sure than the known error says. Those of linear gold(I) were 11 to 38% too small, and those of square-planar gold(III) up to 1.9 mm/s off, most of all where the measured one is near zero.", "At La, Rh1, Rh2, As1, As2 and As3, a coarser mesh of k-points may change the gradient by up to a quarter, or by 0.04 × 10²¹ V/m² where it is small."]}, "run_times": {"this_property": ["r²SCAN single point with electric field gradients (10 atoms, 2,028 k-points): 2.4 min on 4 vCPUs (Intel Xeon).", "r²SCAN single point with electric field gradients on a coarser k-mesh as a check (10 atoms, 968 k-points): 87 s on 4 vCPUs (Intel Xeon).", "r²SCAN single point (10 atoms, 486 k-points): 63 s on 4 vCPUs (AMD EPYC).", "Together these used 20 vCPU-minutes."]}}